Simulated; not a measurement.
{"material": "amorphous SiO₂/largely crystalline HfO₂ with an oxide layer of 75% Ca and 25% Zr", "family": "dipole layers between amorphous silica and largely crystalline hafnia", "design": {"dopant": "Ca", "codopant": "Zr", "share": 25}, "added_cations_1e14_per_cm2": {"Ca": 5.44, "Zr": 1.81}, "method": "Learned potentials made this structure. NEP89 quenched the two films, and PET-MAD relaxed them, and then, with every mass set to 25 u, melted the middle of the stack at 5000 K, held it at 3200 K for 4.5 ps, cooled it to 1400 K in 9 ps and then to 100 K, and relaxed it. r²SCAN at 500 eV (PAW, Γ point, dipole correction) then relaxed it for up to 12 steps, towards 0.12 eV/Å. Atoms tagged 0 stayed where the potentials put them, and those tagged 2 moved as one body. The undoped stacks' and crystalline oxides' values were calculated beforehand in the DFT code, with the same PAW files. A threshold shift is the vacuum step of a blank, which is the same stack with a layer of HfO₂, less this stack's.", "check_against_measurements": "This method missed its check: for six elements, differences between mean shifts were 0.32 V off, where 0.25 was allowed and predicting no change gives 0.44. That supports a large change's direction, and not its size. The other quantities are unchecked. No measured shift was compared for Ca. No measured shift was compared for Zr.", "limits": "There is no silicon channel, gate metal or fixed charge, and the layer was put at the interface by hand. The potentials have no explicit long-range electrostatics. PET-MAD's energies favour large dipoles more than r²SCAN's do, so it probably exaggerates differences between layers. The slab's free faces can set its gap. The melt's height is fixed by an assumed volume for each oxide, which the added thickness mostly repeats.", "note": "This is one small glass. Its step scatters from glass to glass by 0.6 to 1.2 V, depending on the layer, so only the mean of many is a prediction. A state's shares are as the DFT code divides it among the atoms, and another division would give other shares.", "zero_of_the_shifts": "The blank only adds HfO₂ to HfO₂, which should shift nothing, yet its vacuum step lies 0.26 ± 0.05 V from that of the stack with no layer, for an unknown cause. So the zero of these shifts is unsure by about that much, and those from the blank were mostly more negative than the measured ones.", "threshold_shift_of_all_cells_V": {"mean": -0.646, "standard_error": 0.07, "cells": 127, "mean_from_the_stack_with_no_layer": -0.382}, "r2SCAN": {"vacuum_step_hafnia_less_silica_eV": -0.765, "slab_gap_eV": 4.424, "highest_filled_state_shares": {"O": 0.95, "Si": 0.0, "Hf": 0.05, "Zr": 0.0, "Ca": 0.0}, "lowest_empty_state_shares": {"O": 0.61, "Si": 0.05, "Hf": 0.14, "Zr": 0.04, "Ca": 0.14}, "threshold_shift_V": -0.895, "largest_force_left_eV_per_angstrom": 0.085, "dopants": {"Ca": {"effective_coordination_number": 4.87, "oxygen_bond_angstrom": 2.329, "share_of_its_oxygens_on_Si": 0.5, "share_of_its_oxygens_on_Hf": 0.64}, "Zr": {"effective_coordination_number": 5.5, "oxygen_bond_angstrom": 2.106, "share_of_its_oxygens_on_Si": 0.25, "share_of_its_oxygens_on_Hf": 0.75}}, "Si_O_Si_bridges": 44, "oxygens_on_one_Si": 9, "O_O_bonds": 0}, "structure_from_the_learned_potentials": {"cell_angstrom": [10.5, 10.5, 29.0], "elements": "O O O O O O Si O O O O Si O Si O O O O O O Si Si O O O Si O O Si Si O O Si O O O Si Si O O O Si O Si O Si O O O O O Si Si Si O O Si Si O Si O Si O Si O O O Si O O O Si O Hf Hf O O Hf O Hf Hf O O Hf O O Hf O O O O O Hf Hf Hf O O O O O O Hf O Hf O O O Hf O Hf O Hf Hf Hf O O Hf O O O O O O Hf O O O O O O O O Hf O O O Hf Hf O O Hf Hf O O O Zr Ca O Zr O Ca O O O O O Ca O O Ca Ca Ca", "tags": "011100101001001010101011100101000010110010110100011001110010010011011101122211221122222221111111222122221222111221111121211112221121122121222111111111111111111111", "positions_angstrom": [[5.513, 0.102, 5.71], [9.922, 0.591, 10.091], [4.397, 4.419, 13.794], [5.451, 3.521, 16.181], [1.048, 9.253, 6.474], [4.401, 6.578, 8.598], [4.328, 3.555, 9.89], [0.268, 1.223, 5.669], [6.458, 0.135, 10.237], [9.171, 1.807, 7.655], [7.974, 6.078, 5.541], [6.133, 10.448, 11.814], [6.774, 4.021, 6.519], [9.333, 6.546, 8.282], [7.007, 0.856, 12.796], [2.059, 8.61, 8.787], [3.848, 8.373, 10.511], [5.366, 3.629, 8.601], [9.378, 6.384, 9.88], [2.837, 3.448, 9.16], [4.999, 7.736, 9.518], [8.251, 4.642, 6.319], [4.461, 4.801, 10.993], [9.21, 8.674, 10.983], [4.565, 0.091, 12.102], [6.03, 10.327, 8.724], [4.247, 4.987, 6.556], [6.191, 7.153, 10.422], [10.263, 1.562, 8.808], [2.485, 9.269, 10.181], [8.074, 7.434, 7.728], [4.642, 2.486, 6.302], [9.298, 1.867, 6.035], [9.106, 3.44, 5.597], [1.867, 2.36, 11.276], [2.879, 0.58, 6.209], [6.544, 7.336, 11.973], [1.254, 5.518, 12.333], [4.71, 0.629, 8.183], [7.489, 8.835, 5.614], [7.885, 1.265, 15.382], [4.408, 0.924, 6.593], [0.148, 6.724, 12.215], [3.258, 1.26, 11.569], [7.22, 0.104, 7.67], [4.239, 5.418, 12.5], [5.75, 8.758, 8.487], [9.016, 5.047, 7.709], [2.831, 7.26, 6.653], [4.433, 2.306, 10.944], [1.197, 9.239, 11.199], [1.318, 0.357, 6.589], [1.547, 7.996, 7.38], [1.545, 3.438, 10.124], [2.894, 0.305, 10.262], [1.259, 4.85, 10.844], [7.268, 7.373, 6.294], [4.265, 6.544, 6.976], [6.61, 8.929, 12.337], [5.257, 3.793, 6.988], [1.049, 0.831, 8.126], [9.02, 2.458, 15.157], [5.643, 7.14, 6.334], [7.098, 10.354, 6.059], [2.641, 1.076, 13.107], [8.024, 6.717, 12.206], [0.276, 7.023, 7.662], [10.186, 9.941, 11.245], [5.37, 6.587, 12.805], [0.175, 3.015, 9.385], [8.124, 0.929, 5.397], [9.354, 7.098, 11.32], [5.71, 1.114, 17.95], [0.476, 1.843, 23.172], [0.477, 7.098, 23.171], [5.729, 2.996, 23.594], [2.268, 10.139, 19.924], [0.504, 0.232, 16.289], [9.23, 8.248, 23.595], [9.227, 9.683, 22.067], [0.438, 0.403, 19.405], [9.211, 9.975, 19.944], [2.222, 8.246, 23.597], [7.476, 7.099, 23.176], [7.476, 0.594, 21.586], [3.976, 0.594, 21.584], [2.227, 4.432, 22.074], [5.727, 8.247, 23.603], [9.227, 5.805, 23.544], [3.858, 2.355, 19.055], [0.716, 9.466, 17.907], [2.228, 4.691, 19.902], [4.043, 4.986, 15.853], [2.294, 8.157, 17.134], [7.444, 0.304, 19.285], [9.582, 9.522, 15.447], [7.48, 3.32, 21.779], [3.977, 5.845, 21.589], [0.48, 5.837, 21.591], [9.66, 1.07, 17.808], [0.478, 3.311, 21.782], [3.976, 7.096, 23.175], [5.724, 0.556, 23.541], [2.226, 9.681, 22.066], [3.471, 6.9, 16.016], [0.476, 8.561, 21.772], [2.229, 5.804, 23.545], [5.728, 4.436, 22.07], [7.427, 4.595, 17.993], [4.044, 0.358, 19.303], [4.078, 4.767, 17.932], [5.726, 9.684, 22.071], [9.23, 4.434, 22.073], [9.32, 3.158, 18.389], [5.692, 4.505, 19.97], [9.275, 4.543, 19.952], [5.68, 10.066, 16.612], [2.435, 7.15, 19.01], [2.225, 2.993, 23.602], [1.942, 1.489, 17.197], [3.977, 3.319, 21.785], [4.794, 0.651, 15.181], [0.481, 4.501, 17.941], [4.094, 6.031, 19.516], [7.591, 2.298, 19.083], [9.226, 0.553, 23.539], [3.978, 8.567, 21.786], [0.476, 0.587, 21.587], [6.695, 9.122, 15.098], [0.636, 2.404, 19.321], [7.476, 5.846, 21.591], [5.718, 10.017, 20.009], [7.473, 5.896, 19.482], [9.227, 2.995, 23.599], [5.725, 5.805, 23.544], [2.419, 3.946, 16.12], [7.477, 1.85, 23.168], [0.54, 6.034, 19.218], [7.476, 8.568, 21.784], [2.225, 0.551, 23.538], [3.976, 1.846, 23.17], [2.204, 3.268, 18.264], [4.026, 9.464, 17.677], [9.185, 6.953, 19.13], [0.031, 1.772, 14.987], [5.813, 3.259, 18.215], [0.142, 2.318, 12.788], [7.332, 9.566, 17.749], [8.134, 10.094, 14.196], [9.79, 0.056, 12.675], [3.59, 9.596, 13.899], [5.8, 6.981, 19.177], [9.19, 3.503, 16.372], [0.642, 6.934, 17.112], [2.029, 9.565, 15.589], [8.592, 3.153, 13.79], [9.2, 8.381, 17.421], [0.879, 4.508, 13.506], [2.768, 6.143, 12.57], [0.399, 5.042, 15.719], [2.966, 1.928, 15.165], [6.242, 2.528, 14.169]]}, "structure_after_r2SCAN": {"cell_angstrom": [10.5, 10.5, 29.0], "elements": "O O O O O O Si O O O O Si O Si O O O O O O Si Si O O O Si O O Si Si O O Si O O O Si Si O O O Si O Si O Si O O O O O Si Si Si O O Si Si O Si O Si O Si O O O Si O O O Si O Hf Hf O O Hf O Hf Hf O O Hf O O Hf O O O O O Hf Hf Hf O O O O O O Hf O Hf O O O Hf O Hf O Hf Hf Hf O O Hf O O O O O O Hf O O O O O O O O Hf O O O Hf Hf O O Hf Hf O O O Zr Ca O Zr O Ca O O O O O Ca O O Ca Ca Ca", "tags": "011100101001001010101011100101000010110010110100011001110010010011011101122211221122222221111111222122221222111221111121211112221121122121222111111111111111111111", "positions_angstrom": [[5.513, 0.102, 5.71], [9.909, 0.577, 10.065], [4.434, 4.409, 13.728], [5.854, 3.878, 16.051], [1.048, 9.253, 6.474], [4.401, 6.578, 8.598], [4.329, 3.571, 9.874], [0.268, 1.223, 5.669], [6.516, 0.16, 10.208], [9.171, 1.807, 7.655], [7.974, 6.078, 5.541], [6.232, 10.469, 11.796], [6.774, 4.021, 6.519], [9.333, 6.546, 8.282], [7.158, 0.875, 12.731], [2.059, 8.61, 8.787], [3.873, 8.363, 10.508], [5.366, 3.629, 8.601], [9.39, 6.408, 9.881], [2.837, 3.448, 9.16], [5.017, 7.726, 9.517], [8.251, 4.642, 6.319], [4.466, 4.832, 10.946], [9.224, 8.692, 11.028], [4.667, 0.174, 12.076], [6.03, 10.327, 8.724], [4.247, 4.987, 6.556], [6.206, 7.098, 10.394], [10.263, 1.562, 8.808], [2.518, 9.261, 10.18], [8.074, 7.434, 7.728], [4.642, 2.486, 6.302], [9.298, 1.867, 6.035], [9.106, 3.44, 5.597], [1.896, 2.343, 11.257], [2.879, 0.58, 6.209], [6.553, 7.335, 11.943], [1.289, 5.529, 12.31], [4.71, 0.629, 8.183], [7.489, 8.835, 5.614], [7.974, 1.521, 15.431], [4.408, 0.924, 6.593], [0.163, 6.718, 12.217], [3.334, 1.262, 11.558], [7.22, 0.104, 7.67], [4.259, 5.425, 12.455], [5.75, 8.758, 8.487], [9.016, 5.047, 7.709], [2.831, 7.26, 6.653], [4.464, 2.34, 10.924], [1.214, 9.23, 11.164], [1.318, 0.357, 6.589], [1.547, 7.996, 7.38], [1.554, 3.424, 10.122], [2.944, 0.292, 10.269], [1.252, 4.837, 10.836], [7.268, 7.373, 6.294], [4.265, 6.544, 6.976], [6.534, 8.913, 12.265], [5.257, 3.793, 6.988], [1.049, 0.831, 8.126], [9.133, 2.686, 15.101], [5.643, 7.14, 6.334], [7.098, 10.354, 6.059], [2.742, 1.124, 13.095], [8.032, 6.72, 12.195], [0.276, 7.023, 7.662], [10.229, 9.948, 11.222], [5.4, 6.567, 12.796], [0.172, 3.009, 9.399], [8.124, 0.929, 5.397], [9.365, 7.11, 11.331], [6.078, 1.449, 17.908], [0.862, 2.1, 23.07], [0.862, 7.354, 23.068], [6.115, 3.253, 23.491], [2.646, 10.414, 19.827], [0.838, 0.499, 16.172], [9.616, 8.504, 23.492], [9.613, 9.939, 21.964], [0.802, 0.673, 19.335], [9.571, 10.217, 19.825], [2.607, 8.502, 23.494], [7.862, 7.356, 23.073], [7.862, 0.85, 21.483], [4.362, 0.85, 21.481], [2.612, 4.688, 21.971], [6.113, 8.504, 23.5], [9.613, 6.062, 23.441], [4.146, 2.612, 18.889], [1.115, 9.793, 17.834], [2.598, 4.956, 19.771], [4.417, 5.323, 15.787], [2.656, 8.446, 17.093], [7.811, 0.606, 19.18], [9.847, 9.719, 15.467], [7.866, 3.576, 21.676], [4.362, 6.101, 21.486], [0.865, 6.093, 21.488], [10.0, 1.33, 17.73], [0.864, 3.567, 21.679], [4.362, 7.352, 23.072], [6.109, 0.812, 23.438], [2.611, 9.937, 21.963], [3.857, 7.242, 15.928], [0.862, 8.817, 21.67], [2.615, 6.06, 23.442], [6.114, 4.693, 21.967], [7.812, 4.89, 17.88], [4.423, 0.648, 19.234], [4.478, 5.067, 17.818], [6.112, 9.941, 21.969], [9.616, 4.691, 21.97], [9.687, 3.419, 18.274], [6.071, 4.762, 19.862], [9.65, 4.778, 19.856], [6.016, 10.476, 16.503], [2.834, 7.433, 18.961], [2.61, 3.249, 23.499], [2.184, 1.908, 16.845], [4.363, 3.575, 21.682], [5.007, 1.038, 15.111], [0.796, 4.778, 17.831], [4.48, 6.304, 19.428], [7.968, 2.601, 18.988], [9.611, 0.81, 23.436], [4.363, 8.824, 21.683], [0.862, 0.843, 21.485], [6.892, 9.418, 14.988], [1.041, 2.656, 19.18], [7.861, 6.102, 21.488], [6.1, 10.29, 19.91], [7.854, 6.157, 19.398], [9.613, 3.252, 23.496], [6.11, 6.062, 23.441], [2.747, 4.377, 16.042], [7.863, 2.106, 23.066], [0.921, 6.288, 19.141], [7.862, 8.824, 21.682], [2.611, 0.807, 23.435], [4.361, 2.102, 23.067], [2.547, 3.555, 18.094], [4.376, 9.821, 17.566], [9.56, 7.206, 19.104], [0.025, 1.84, 14.814], [6.193, 3.578, 18.081], [0.092, 2.417, 12.661], [7.659, 9.884, 17.641], [8.432, 10.362, 14.248], [9.907, 0.12, 12.639], [3.906, 9.794, 14.0], [6.184, 7.244, 19.106], [9.504, 3.752, 16.242], [1.008, 7.226, 17.111], [2.277, 9.73, 15.52], [8.642, 3.294, 13.709], [9.572, 8.728, 17.502], [0.969, 4.514, 13.496], [2.797, 6.159, 12.523], [0.676, 5.366, 15.668], [3.193, 2.438, 14.831], [6.392, 2.688, 14.02]]}, "run_times": ["melt and quench of 2 cells with the learned potential PET-MAD, 64 runs (162 atoms): 1,955 to 5,903 s each on 4 vCPUs (AMD EPYC, Intel Xeon).", "r²SCAN relaxation, 127 runs (162 atoms): 81 to 926 s each on 16 vCPUs (AMD EPYC, Intel Xeon).", "HSE06 single point, 4 runs (162 atoms): 489 to 983 s each on 16 vCPUs (AMD EPYC, Intel Xeon)."]}